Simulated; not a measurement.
{"fragment": "Si2Cl6", "formula": "Si2Cl6", "face": "Ti₅Si₃(0001)", "about": "Part of a network of reactions for the thermal atomic layer deposition of Ti5Si3 on itself. The slab was cut from the crystal at rev-vdW-DF2's lattice (a = 7.444, c = 5.105 Å), and is 7.7 Å thick, with its lowest 53% of atoms held and Si and Ti outermost. In rev-vdW-DF2 it had the lowest surface energy of 13 endings of 3 low-index faces that aren't polar, each in its smallest cell, at chemical potentials midway between those of the film's equilibria with its two neighbouring solids. It's a magnet in rev-vdW-DF2, with up to 0.3 μB on an atom, and the learned potentials that proposed its structures take no spin. In rev-vdW-DF2's tests of this slab with Cl, CO and an adatom, a finer k-mesh than the energies' moved an energy of adsorption by up to 0.005 eV (0.2%), and more held layers by 0.08 eV (3.8%), where the percentages are of those energies' mean size. The moments lie in the slab's held underside, and the calculated crystal has none. They vary by a few μB a cell with the method and the k-mesh, at little cost in energy. r²SCAN+rVV10 would make the clean slab a stronger magnet, and 10 meV an atom lower than without spin, but that state isn't used.", "method": "Plane-wave PAW DFT. rev-vdW-DF2 made the structures and vibrations, from starts that learned potentials proposed, and r²SCAN+rVV10, optB88-vdW and RPBE are single points on those structures. optB88-vdW is close kin to rev-vdW-DF2, so their agreement shows little, and RPBE has no dispersion, so it binds large fragments too weakly. A star marks what is adsorbed. Each fragment is alone in its cell on a clean face, where a film that grows is crowded and rough. Energies are electronic, with no zero-point energy unless they say so. The slab is Ti54Si36, with its lowest 48 atoms held, in a cell of 1.44 nm² by 27.5 Å, with a dipole correction. Its k-mesh is 2×2 shifted for structures and 3×3 shifted for energies, which are extrapolated from a Gaussian smearing of 0.2 eV. Each energy had a search for lower electronic states. rev-vdW-DF2's also tested for a magnet, and the other methods have spin only where it found one. Free molecules and solids were relaxed in rev-vdW-DF2 too, in cells and meshes of their own, and each method has one cutoff for them and the slab. Atoms count as bonded within 1.22 times the sum of their covalent radii plus 0.1 Å, and hollows of different stacking aren't told apart. Wavenumbers are with the slab held still, so by the reduced mass the stretch of a bond to one of its atoms is too low, by up to about half where that atom is much the lighter.", "search": "The learned potential PET-MAD relaxed 112 starts, which were made by bringing the free molecule down onto the face, so a form that lies behind a barrier isn't among them. It then tried 96 changes to the lowest. Another learned potential relaxed 144 more starts. DFT relaxed 4 of the proposed structures.", "known_errors": ["Against 9 binding energies of H, O and small molecules on Ru, Rh and Ir, derived from measurements, the mean absolute error was 0.33 eV (29% of the mean size) in rev-vdW-DF2, 0.49 (43%) in r²SCAN+rVV10, 0.33 (29%) in optB88-vdW and 0.29 (25%) in RPBE. In rev-vdW-DF2, all of them were too strong. RPBE's error is mostly that of NH₃ and two alkanes, which it binds too weakly or not at all. In rev-vdW-DF2, 7 differences between them of over 0.2 eV (0.61 on average) were 25% off, and 100% had the right sign. So rev-vdW-DF2 missed our pass mark (0.2 eV and 25%, with differences under 50% off and 85% right in sign). Trends between faces are barely tested. No measured case had a halogen, a precursor or a large ligand, or was on Mo or a compound.", "A random 75 early fragments were searched again, about three times as hard and from another seed. In rev-vdW-DF2 that found a state over 0.1 eV lower (3% of a mean formation energy) in 6 of them, by at most 0.8 eV. The larger ones among them had had about 50 to 65 starts on PET-MAD, where later ones have 112."], "first_starts_that_became_something_else_on_PET-MAD": {"SiCl3SiCl* + 2 Cl*": 9, "SiCl2SiCl3* + Cl*": 7, "SiCl2SiCl2* + 2 Cl*": 1, "SiCl2SiCl* + 3 Cl*": 1, "others": 1}, "adsorption_energy_eV": {"reaction": "Si2Cl6(g) → Si2Cl6*", "rev-vdW-DF2": -1.15, "r²SCAN+rVV10": -1.15, "optB88-vdW": -1.22, "RPBE": 0.4, "range": "1.62 eV, 165% of their mean size (0.07 eV without RPBE)", "signs": "differ, but only by RPBE's"}, "formation_energy_eV": {"reaction": "6 HCl(g) + 2 SiH4(g) → Si2Cl6* + 7 H2(g)", "rev-vdW-DF2": -5.89, "r²SCAN+rVV10": -6.07, "optB88-vdW": -6.14, "RPBE": -3.62, "range": "2.52 eV, 46% of their mean size (0.25 eV without RPBE)", "signs": "agree"}, "desorption": {"about": "Whole, by detailed balance with an ideal gas, assuming that every collision sticks with no barrier, on 15 sites a nm². It may react sooner. The adsorbate's atoms vibrate harmonically on a rigid slab, with imaginary modes and those under 50 cm⁻¹ raised to that, which understates the entropy of what is loosely bound.", "°C": [200, 300, 400], "rev-vdW-DF2_zero_point_change_on_adsorbing_eV": 0.01, "free_energy_of_adsorption_at_10_Pa_eV": {"rev-vdW-DF2": [0.19, 0.46, 0.72], "r²SCAN+rVV10": [0.19, 0.46, 0.72], "optB88-vdW": [0.12, 0.38, 0.64]}, "log10_rate_constant_per_s": {"rev-vdW-DF2": [5.7, 7.7, 9.0], "r²SCAN+rVV10": [5.7, 7.7, 9.0], "optB88-vdW": [4.9, 7.0, 8.4], "range": [0.8, 0.7, 0.6]}, "unbound_at_this_structure_or_too_weakly_bound_for_a_rate_in": ["RPBE"]}, "in_rev-vdW-DF2": {"bonded": "Cl to 1 Ti (×3)", "bonds_to_the_slab_Å": {"Cl1–Ti(s)": [2.63], "Cl6–Ti(s)": [2.67], "Cl8–Ti(s)": [2.61]}, "own_bonds_Å": {"Cl1–Si2": 2.1, "Si2–Cl3": 2.04, "Si2–Cl4": 2.05, "Si2–Si5": 2.38, "Si5–Cl6": 2.09, "Si5–Cl7": 2.07, "Si5–Cl8": 2.1}, "bader_charge_e": -0.31, "bader_charges_e": {"Cl1": -0.77, "Si2": 2.13, "Cl3": -0.73, "Cl4": -0.71, "Si5": 1.98, "Cl6": -0.75, "Cl7": -0.71, "Cl8": -0.76}, "work_function_eV": {"clean": 4.54, "with_it": 4.16}, "d_band_centre_of_the_bonded_atoms_when_clean_eV": 0.95, "moment_of_the_cell_μB": {"clean": 2.07, "with_it": 1.43}, "largest_move_of_a_slab_atom_Å": 0.12, "wavenumbers_cm-1": "29 30 41 54 57 70 72 90 95 104 119 140 166 173 196 203 215 282 398 498 501 516 538 570", "poses_and_their_eV_above_it_on_the_structures_mesh": [["Cl to 1 Ti (×3)", 0.0], ["Cl to 1 Ti (×3)", 0.09], ["Cl to 1 Ti (×2)", 0.12]], "structure_Å": "Cl1 0.00 0.00 2.51; Si2 0.75 1.64 3.59; Cl3 -0.35 3.32 3.25; Cl4 0.50 1.05 5.55; Si5 3.03 2.26 3.34; Cl6 4.42 0.91 2.56; Cl7 3.70 2.56 5.27; Cl8 3.25 4.15 2.46; Ti(s) -0.28 0.24 -0.10; Ti(s) 4.51 1.12 -0.10; Ti(s) 2.92 3.97 -0.12"}, "doubts": ["Some of these results are doubtful; see the notes after them."], "notes_on_the_results": {"doubts": ["It has no spin in r²SCAN+rVV10, which would make the slab a stronger magnet. Its energy includes rev-vdW-DF2's change with spin less the clean slab's, of -0.04 eV.", "It had the program's warning on its electronic state: unconfirmed state.", "In DFT 1 of its 4 starts didn't stay whole, and the lowest of those became SiCl2SiCl3* + Cl*, so this minimum may be a high and short-lived one, whose energy is no guide to how strongly the face binds it."]}, "run_times": ["a search for a fragment's poses with the learned potential PET-MAD (98 atoms): 1,348 s on 16 vCPUs (Intel Xeon).", "relaxations with a learned potential, and not DFT (98 atoms): 23 s on one shared H100.", "rev-vdW-DF2 relaxation of a slab, 6 runs (90 to 98 atoms): 360 to 2,168 s each on 16 vCPUs (AMD EPYC, Intel Xeon).", "rev-vdW-DF2 single point on a slab, with a search for lower electronic states, 5 runs (90 to 98 atoms): 75 to 3,307 s each on 16 vCPUs (AMD EPYC, Intel Xeon).", "r²SCAN+rVV10 single point on a slab, with a search for lower electronic states, 2 runs (90 to 98 atoms): 168 to 519 s each on 16 vCPUs (AMD EPYC, Intel Xeon).", "optB88-vdW single point on a slab, with a search for lower electronic states, 2 runs (90 to 98 atoms): 1,936 to 2,312 s each on 16 vCPUs (AMD EPYC, Intel Xeon).", "RPBE single point on a slab, with a search for lower electronic states, 2 runs (90 to 98 atoms): 973 to 1,853 s each on 16 vCPUs (AMD EPYC, Intel Xeon).", "rev-vdW-DF2 force constants of an adsorbate by finite differences in the DFT code, 2 runs (98 atoms): 1,123 to 3,513 s each on 16 vCPUs (AMD EPYC, Intel Xeon)."]}